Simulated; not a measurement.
{"formula": "CuPO4", "space_group": "C2/c", "property": "Bader charges", "method": {"name": "r²SCAN, with Bader's analysis of the density", "program": "our DFT code", "known_error": "In our tests on over 100 crystals, our DFT code's and VASP's mean charges of an element differed by 0.01 e in the median, and by about 0.3 e at most, in perchlorates, where our DFT code's match a calculation with all the electrons."}, "notes": ["A Bader charge is not an oxidation state: in a salt it's usually smaller, and in an alloy it also counts how the atoms share the space.", "Our own script averages the atoms' charges, and gives any maximum of the density on a bond between two like atoms of a non-metal or metalloid to those atoms.", "The remaining notes are on the crystal's structure and ground state.", "In our tests on oxides and fluorides of Cu or Ag that is beyond divalent, the gap in r²SCAN was typically 45 to 65% narrower than HSE06's, which may itself be too wide."], "structure": {"cell": {"a": 7.458, "b": 5.687, "c": 7.092, "beta": 98.12}, "sites": [["Cu", "4c", 0.25, 0.25, 0], ["P", "4e", 0, 0.0793, 0.25], ["O", "8f", 0.0271, 0.2327, 0.0764], ["O", "8f", 0.1772, 0.0626, 0.7942]], "relaxed_in": "r²SCAN", "starting_structure": "a calculated one from the Alexandria database"}, "values": {"mean_charges_e": {"Cu": 1.43, "P": 3.86, "O": -1.32}, "mean_basin_volumes_Å3": {"Cu": 10.6, "P": 2.8, "O": 15.1}}, "ground_state": {"method": "r²SCAN", "program": "our DFT code", "energy_above_hull_meV_per_atom": 73, "magnetic_order": "none"}, "run_times": {"this_property": ["Our DFT code, r²SCAN single point with Bader charges (12 atoms, 256 k-points): 43 s on 4 vCPUs (Intel Xeon)."]}}